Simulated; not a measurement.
{"formula": "Zr5Sb3S", "space_group": "P6_3/mcm", "property": "lattice thermal conductivity", "of": {"temperature_K": 600}, "method": {"name": "the phonons' Boltzmann equation with three-phonon, four-phonon and isotope scattering but none by electrons, and wave-like tunnelling between branches, on forces from r²SCAN", "program": "The DFT code, phono3py 4.13 and FourPhonon 1.3, with our own scripts for the force constants", "known_error": "In our test on six metals, against the lattice's part in published calculations that have the electrons' scattering, three came within 15% and three were about 2 to 4 times too high, and four carbides and nitrides that we checked for their high values were 4 to 9 times too high."}, "notes": ["The crystal is taken as perfectly ordered, and any mixing of its elements on one kind of site, as in a solid solution, would usually lower the conductivity, and greatly if their masses differ widely.", "The conductivity is a mean over directions, for the perfect lattice as it is at 0 K, whether or not that survives to this temperature.", "The force constants were fitted to the forces in 52 randomly displaced supercells, without the long-range forces of Born charges, which need a gap.", "In r²SCAN the crystal has no gap, or one of under 0.1 eV. Heat that electrons carry, which is most of a good metal's, is left out, and so is their scattering of phonons. In our test, InAs, InSb and black phosphorus, whose calculated gaps are under 0.1 eV, came within 13% of their measured conductivities. Cu, TiC and θ-TaN came within 15% of the lattice's part in published calculations that have that scattering, but W was 4 times as high. Al was about 2 to 3.5 times as high as published even without it.", "The strongest bonds set the cubic forces' share, which says little of a loosely held atom.", "The carriers' medians are weighted by the heat that each mode carries, and that of the free path needn't be the product of the other two. These medians follow whichever modes still carry the heat, so more scattering can raise them.", "Branches are counted from the lowest at each wavevector.", "The phonons' mesh has 441 wavevectors, and a listed mode's share of the heat is that of all its equivalent wavevectors together. The modes nearest Γ also stand for the longer waves that the mesh misses, so their shares, and those of the lowest frequencies, depend on the mesh. The four-phonon rates are sampled at random, so the lifetime and share of a mode that is scattered mostly that way can be far off.", "Tunnelling between branches is in the conductivity, and is left out of the shares of the heat and of the medians. Tunnelling isn't calculated again for any figure in grains, with one isotope or without four-phonon scattering.", "The grains' walls are taken to scatter every phonon.", "The heat capacity and the diffusivity too are the vibrations' alone.", "The supercells' electrons are smeared by 0.2 eV, which weakens any anomaly that comes from the Fermi surface.", "Wavevectors q are in the reciprocal axes of the conventional cell.", "The values leave out spin–orbit coupling."], "structure": {"cell": {"a": 8.463, "c": 6.09}, "sites": [["Zr", "4d", "1/3", "2/3", 0], ["Zr", "6g", 0.2506, 0, 0.25], ["Sb", "6g", 0.6022, 0, 0.25], ["S", "2b", 0, 0, 0]], "relaxed_in": "r²SCAN", "starting_structure": "a calculated one from the Materials Project"}, "values": {"conductivity_W_per_m_K": 1.9, "conductivity_by_axis_W_per_m_K": {"a": 1.8, "b": 1.8, "c": 2.0}, "isotopically_pure_conductivity_W_per_m_K": 1.9, "conductivity_in_100_nm_grains_W_per_m_K": 1.7, "lattice_thermal_diffusivity_mm2_per_s": 0.96, "isochoric_heat_capacity_MJ_per_m3_K": 1.95, "heat_carriers": {"median_free_path_nm": 6.9, "median_speed_km_per_s": 2.2, "median_lifetime_ps": 3.3, "percent_of_heat_capacity_that_carries_half_the_heat": 2.4}, "frequency_below_which_heat_is_carried_cm-1": {"50%": 67, "90%": 167}, "percent_of_heat_by_frequency_cm-1": {"0 to 20": 6, "20 to 40": 19, "40 to 60": 18, "60 to 80": 16, "80 to 100": 9, "100 to 120": 7, "120 to 140": 8, "140 to 160": 6, "160 to 180": 5, "180 to 200": 2, "over 200": 5}, "percent_of_heat_by_branch": {"1": 14, "2": 20, "3": 18, "4": 4, "5": 3, "6": 2, "7 to 54": 39}, "modes_that_carry_the_most_heat": [{"branch": 3, "at": "q = (1/7, 0, 0)", "equivalent_wavevectors": 6, "frequency_cm-1": 35, "speed_km_per_s": 5.3, "lifetime_ps": 14, "percent_of_heat": 6.7}, {"branch": 3, "at": "q = (1/7, 0, 1/9)", "equivalent_wavevectors": 12, "frequency_cm-1": 44, "speed_km_per_s": 4.8, "lifetime_ps": 6.3, "percent_of_heat": 4.3}, {"branch": 2, "at": "q = (1/7, 0, 0)", "equivalent_wavevectors": 6, "frequency_cm-1": 19, "speed_km_per_s": 3.0, "lifetime_ps": 21, "percent_of_heat": 3.1}, {"branch": 2, "at": "q = (1/7, 0, 1/9)", "equivalent_wavevectors": 12, "frequency_cm-1": 25, "speed_km_per_s": 2.8, "lifetime_ps": 8.9, "percent_of_heat": 2.1}, {"branch": 1, "at": "q = (1/7, 0, 1/9)", "equivalent_wavevectors": 12, "frequency_cm-1": 24, "speed_km_per_s": 2.6, "lifetime_ps": 9.8, "percent_of_heat": 2.0}, {"branch": 3, "at": "q = (0, 0, 1/9)", "equivalent_wavevectors": 2, "frequency_cm-1": 28, "speed_km_per_s": 4.5, "lifetime_ps": 13, "percent_of_heat": 1.6}, {"branch": 1, "at": "q = (1/7, 0, 0)", "equivalent_wavevectors": 6, "frequency_cm-1": 17, "speed_km_per_s": 2.5, "lifetime_ps": 13, "percent_of_heat": 1.4}, {"branch": 4, "at": "q = (2/7, 0, 0)", "equivalent_wavevectors": 6, "frequency_cm-1": 67, "speed_km_per_s": 4.6, "lifetime_ps": 5.7, "percent_of_heat": 1.4}], "heat_capacity_weighted_anharmonic_linewidth_percent_of_frequency": 2.9, "cubic_forces_at_classical_thermal_displacements_percent_of_harmonic": 21, "four_phonon_percent_of_heat_carrying_phonons_scattering": 17, "tunnelling_percent_of_conductivity": 17}, "ground_state": {"method": "r²SCAN", "program": "dft", "energy_above_hull_meV_per_atom": 0, "magnetic_order": "none"}, "notes_on_the_results": {"notes": ["The conductivity would be 21% higher without four-phonon scattering, and 1% lower in the relaxation-time approximation.", "Our own correction for the longest sound waves, which phono3py's mesh samples poorly, gives 8% of the conductivity.", "A separate calculation of its harmonic spectrum, by frozen waves, found no imaginary mode at its own wavevectors."]}, "run_times": {"this_property": ["Drawing of randomly displaced supercells: 2 s on 4 vCPUs (AMD EPYC).", "r²SCAN single point, 56 runs: from 48 s (54 atoms, 18 k-points) to 16 min (90 atoms, 32 k-points) on 16 vCPUs, summing to 3.5 h.", "phono3py and FourPhonon, phonon Boltzmann transport with three-phonon scattering and randomly sampled four-phonon processes, after a fit of force constants to given forces (18 atoms, 441 three-phonon q-points): 2.7 min on 16 vCPUs (AMD EPYC).", "Together these used 56 vCPU-hours."]}}